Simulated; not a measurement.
{"film": "amorphous Ga–Zn oxide (Ga:Zn = 5:1)", "defect": "an oxygen vacancy", "method": "Plane-wave PAW DFT in VASP 6.6.1, with the potentials In_d, Ga_d_GW, Zn, O and H, at 450 eV, in a periodic amorphous cell of about 72 metal atoms, made self-consistent at the one k-point (¼, ¼, ¼). Each run begins with a rough one in PBEsol, which in a charged cell gives a BRMIX warning, as it starts from neutral atoms. Every run is a single point at a structure that r²SCAN relaxed in our DFT code, in a cell that a learned potential had quenched. A defect's structure is a minimum from a search about one site. It needn't be the lowest there, nor its charge the stable one. The cell has one defect for about 100 O, and a uniform background cancels any charge. Its O are matched to the perfect film's by the least movement, which also names any vacant site, and a distance from the defect is from the nearest of that site and its H. The O K edge is the absorption of X-rays by one O's 1s electron, in the dipole approximation, as the mean of three polarisations. The cell is made self-consistent, without spin, with a whole 1s electron or half of one taken from that O and from the cell, in the meta-GGA r²SCAN or LAK. With that density held, the empty levels are found at four special k-points. A line's energy is its level, plus the cost in total energy of the whole hole in the same functional, plus one constant for each method, which puts crystalline ZnO's highest peak at 537.6 eV, the median of seven published spectra, which span 1.1 eV. Lines are Gaussians, 1 eV wide at half height, and there are no vibrations or excitations of a second electron. Everything is for 528 to 548 eV. The edge is where the cross-section first reaches 0.25 Mb, the mean energy is weighted by it, and a peak is a maximum that stands out by 3% of the highest. An initial-state shift is the depth of r²SCAN's 1s level with no hole, less the mean in the perfect cell. For that, the levels of the half of the atoms that lie furthest from the defect are aligned with the perfect cell's. The O is the hydroxyl's, or at a vacancy the one within 4 Å whose level the vacancy changes most, up or down. It's compared with the O at the same site of the perfect film. A film's spectrum would be the mean over all its O. In, Ga and Zn count as bonded to O within 2.65, 2.35 and 2.5 Å, and to H within 2.45, 2.2 and 2.25, and H to O within 1.3.", "film's_making": "The film is modelled by 8 cubic, periodic and stoichiometric cells of 174 atoms, with no surface and no hydrogen of their own. A learned potential cooled each from a melt, at 10 K/ps from 1,900 to 700 K, at no pressure. r²SCAN relaxed the cells to zero pressure, though a cube keeps a shear stress of about 1 GPa, and aged them: it put a vacancy (neutral, and +2) or a proton at each O, or a hydride beside each metal atom, relaxed, undid that and relaxed again, and kept any form that was over 0.04 eV lower with no O–O or metal–metal bond. A wider search can still find lower ones. A sputtered or ALD film isn't made so, and its structure may differ.", "known_errors": "At three sites in r²SCAN with a whole hole, a 3×3×3 mesh in place of the four k-points changed the cross-section by 1% on average, and moved the edge and peaks by at most 0.1 eV, though a faint peak can come or go. No larger cell was tried, and no second code has repeated a spectrum.", "lab_check": "Six measured peaks of crystalline β-Ga₂O₃, In₂O₃ and Mg(OH)₂ were compared with our nearest ones. On the scale that we had fixed beforehand, from the highest peaks of ZnO and MgO, r²SCAN's with a whole hole were 1.0 eV off on average, or 30% of the peaks' spacing, which misses our bar of 15%. That matched different peaks of MgO, so after seeing the spectra we set the scale here on ZnO alone. On it the miss is 0.5 eV (15%) with a whole hole in either functional, which is no fresh test. Half a hole does as well on the oxides, but gives no separate first peak in the hydroxide. The heights weren't checked, and we found no measured spectrum of a film like these or of a defect.", "series": "O K edges: oxygen vacancies in amorphous Ga–Zn oxide (Ga:Zn = 5:1)", "cell": {"name": "cell 5, site 145", "atoms_with_no_defect": "Ga60 Zn12 O102", "side_Å": 12.83, "film's_density_g/cm³": 5.2}, "charge": "0", "metals_about_the_vacant_site_in_the_perfect_film": "Ga3", "atoms_within_4_Å_of_the_defect_or_described_below,_by_their_numbers_in_this_cell,_xyz_in_Å": "the vacant site: 0.00 0.00 0.00; Ga 37: 0.58 0.83 1.14; Ga 54: 0.97 -1.43 0.19; O 125: -0.29 2.00 -0.07; Ga 44: -0.95 1.44 -1.65; O 167: -0.61 0.64 2.55; O 134: 0.58 -2.19 -1.68; O 112: 2.84 -0.98 0.09; O 78: -0.04 0.47 -3.02; Ga 22: -1.82 -0.69 2.46; O 129: 2.05 2.02 1.65; O 148: -0.80 -2.28 2.32; O 86: 1.79 -0.90 2.69; Ga 19: 1.11 -1.00 -3.02; O 143: 2.64 1.79 -1.14; O 154: -1.99 -2.74 -0.29; O 75: -3.14 -0.55 1.22; O 160: 1.41 -3.23 0.61; O 113: -2.66 1.06 -2.21; Ga 15: 3.47 0.18 -1.18; Ga 28: -1.15 -2.95 -1.89; O 108: -1.89 -1.61 -3.01; O 101: -2.92 2.62 0.08; Ga 9: -1.45 3.58 0.72; O 100: -0.45 2.98 -2.59; O 137: 2.84 -0.58 -2.73", "O": "atom 86", "is": "the most changed O within 4 Å", "neighbours_(and_how_many_O_each_metal_has)": "Ga at 1.80 Å (4 O), Ga at 1.81 Å (4 O)", "from_the_defect_Å": 3.35, "in_the_perfect_film": "Ga at 1.84 Å (4 O), Ga at 1.85 Å (4 O), Ga at 2.02 Å (4 O)", "moved_from_there_Å": 0.43, "initial-state_shift_in_r²SCAN_eV": -0.69, "of_which_the_change_from_the_perfect_film_eV": -0.67, "absorption_in_the_perfect_film": {"cross-section_in_Mb_at_every_0.5_eV_from_528_eV": {"r²SCAN, whole hole": "0.00 0.00 0.00 0.00 0.00 0.00 0.00 0.02 0.06 0.18 0.45 0.86 1.13 1.01 0.75 0.59 0.64 0.94 1.12 0.97 0.85 0.83 0.86 0.82 0.79 0.69 0.55 0.47 0.39 0.34 0.32 0.32 0.31 0.32 0.35 0.35 0.33 0.31 0.31 0.30 0.30", "r²SCAN, half a hole": "0.00 0.00 0.00 0.00 0.00 0.00 0.01 0.03 0.08 0.18 0.34 0.61 0.92 0.97 0.77 0.61 0.65 0.92 1.09 1.09 1.04 1.07 1.11 1.11 1.08 0.94 0.80 0.64 0.53 0.48 0.44 0.40 0.38 0.41 0.45 0.42 0.38 0.37 0.36 0.34 0.33", "LAK, whole hole": "0.00 0.00 0.00 0.00 0.00 0.00 0.00 0.03 0.08 0.22 0.51 0.86 1.05 0.94 0.73 0.59 0.67 0.95 1.02 0.87 0.78 0.80 0.84 0.80 0.77 0.66 0.53 0.46 0.38 0.34 0.33 0.32 0.31 0.32 0.34 0.34 0.32 0.30 0.30 0.29 0.29"}, "peaks_in_eV_(and_Mb)": {"r²SCAN, whole hole": "534.1 (1.13), 536.9 (1.12), 545.3 (0.36)", "r²SCAN, half a hole": "534.3 (1.00), 537.2 (1.10), 539.5 (1.11), 545.0 (0.45)", "LAK, whole hole": "534.0 (1.05), 536.8 (1.04), 538.9 (0.84)"}, "edge_eV": {"r²SCAN, whole hole": 532.66, "r²SCAN, half a hole": 532.77, "LAK, whole hole": 532.56}, "mean_energy_eV": {"r²SCAN, whole hole": 538.72, "r²SCAN, half a hole": 539.2, "LAK, whole hole": 538.69}}, "absorption_with_the_defect": {"cross-section_in_Mb_at_every_0.5_eV_from_528_eV": {"r²SCAN, whole hole": "0.00 0.00 0.00 0.00 0.00 0.01 0.05 0.14 0.28 0.48 0.67 0.73 0.82 0.87 0.83 0.92 1.04 1.00 0.84 0.76 0.80 0.80 0.71 0.63 0.54 0.44 0.36 0.29 0.27 0.29 0.32 0.31 0.30 0.32 0.33 0.33 0.32 0.29 0.27 0.28 0.28", "r²SCAN, half a hole": "0.00 0.00 0.00 0.00 0.01 0.03 0.08 0.15 0.27 0.40 0.51 0.63 0.72 0.76 0.86 1.03 1.06 1.04 0.99 0.97 1.11 1.07 0.95 0.92 0.85 0.66 0.47 0.39 0.37 0.39 0.38 0.37 0.38 0.39 0.40 0.39 0.34 0.31 0.30 0.28 0.31", "LAK, whole hole": "0.00 0.00 0.00 0.00 0.00 0.01 0.06 0.16 0.29 0.49 0.65 0.71 0.82 0.87 0.84 0.94 1.04 0.96 0.79 0.72 0.76 0.75 0.67 0.60 0.51 0.42 0.34 0.29 0.28 0.29 0.30 0.31 0.31 0.32 0.32 0.33 0.31 0.26 0.25 0.27 0.27"}, "peaks_in_eV_(and_Mb)": {"r²SCAN, whole hole": "534.4 (0.87), 536.1 (1.05), 538.2 (0.81), 545.6 (0.33)", "r²SCAN, half a hole": "535.8 (1.07), 538.1 (1.12)", "LAK, whole hole": "536.0 (1.04), 538.2 (0.77), 545.4 (0.33)"}, "edge_eV": {"r²SCAN, whole hole": 531.9, "r²SCAN, half a hole": 531.93, "LAK, whole hole": 531.86}, "mean_energy_eV": {"r²SCAN, whole hole": 538.23, "r²SCAN, half a hole": 538.6, "LAK, whole hole": 538.17}}, "change_from_the_perfect_film_eV": {"edge": {"r²SCAN, whole hole": -0.76, "r²SCAN, half a hole": -0.84, "LAK, whole hole": -0.7}, "mean energy": {"r²SCAN, whole hole": -0.49, "r²SCAN, half a hole": -0.6, "LAK, whole hole": -0.52}}, "run_times": ["r²SCAN ground state, with core levels and field gradients, in VASP, 2 runs (173 to 174 atoms): 496 to 583 s each on 16 vCPUs (AMD EPYC, Intel Xeon).", "r²SCAN single point with a core hole, and its absorption at that density, in VASP, 2 runs (173 to 174 atoms): 2,057 to 2,226 s each on 16 vCPUs (AMD EPYC).", "r²SCAN single point with half a core hole, and its absorption at that density, in VASP, 2 runs (173 to 174 atoms): 1,330 to 1,831 s each on 16 vCPUs (AMD EPYC, Intel Xeon).", "LAK single point with a core hole, and its absorption at that density, in VASP, 2 runs (173 to 174 atoms): 2,100 to 2,350 s each on 16 vCPUs (AMD EPYC).", "LAK ground state, with core levels and field gradients, in VASP, 2 runs (173 to 174 atoms): 611 to 634 s each on 16 vCPUs (AMD EPYC, Intel Xeon)."]}